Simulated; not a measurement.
{"formula": "Hf2FeIr", "space_group": "P4/mmm", "property": "electric field gradients and quadrupole couplings", "method": {"name": "r²SCAN", "program": "dft", "known_error": "These runs use the DFT code's usual PAW data, as the ground state did."}, "notes": ["The gradients are for atoms at rest. Vzz is the tensor's principal value of largest size. A coupling is the size of eQVzz/h, for the isotope's tabulated quadrupole moment Q (Stone, IAEA, INDC(NDS)-0833, 2021).", "Spin–orbit coupling is left out, which can move the gradients at and beside Hf and Ir. In our tests it moved some heavy elements' by next to nothing, and Bi's in Bi₂Se₃ by over half.", "The gradients are those of the magnetic state, whose order, uneven filling of the orbitals or slight distortion can give a site a gradient or an asymmetry that the structure's symmetry forbids. Where it makes a site's atoms differ, the largest is given. An NQR line leaves out the hyperfine field of that order, which would split it.", "The remaining notes are on the crystal's structure and ground state.", "r²SCAN puts the magnetic metals Cr, Fe and Co too low in energy beside many of their compounds, so one that has been made can seem unstable, most of all where that element is among its competing phases.", "r²SCAN can give a metal moments that are too large, or that the real one lacks, and can choose the wrong order."], "caution": "Some of these results are doubtful; see the notes after them.", "values": {"sites": {"Hf": {"Vzz_1e21_V_per_m2": -0.22, "asymmetry": 0.0, "isotope": "177Hf", "quadrupole_coupling_size_MHz": 17.8, "highest_NQR_line_MHz": 3.81}, "Fe": {"Vzz_1e21_V_per_m2": 2.17, "asymmetry": 0.0}, "Ir": {"Vzz_1e21_V_per_m2": -12.4, "asymmetry": 0.0, "Vzz_axis": "along c", "isotope": "191Ir", "quadrupole_coupling_size_MHz": 244, "highest_NQR_line_MHz": 122}}}, "structure": {"cell": {"a": 3.201, "c": 6.466}, "sites": [["Hf", "2g", 0, 0, 0.2392], ["Fe", "1c", 0.5, 0.5, 0], ["Ir", "1d", 0.5, 0.5, 0.5]], "relaxed_in": "r²SCAN", "starting_structure": "a calculated one from the Open Quantum Materials Database"}, "ground_state": {"method": "r²SCAN", "program": "dft", "energy_above_hull_meV_per_atom": 54, "magnetic_order": "ferromagnetic"}, "notes_on_the_results": {"notes": ["By Löwdin's projections in the DFT code, Ir's d orbitals hold 7.99 electrons, and dxy + dx²−y² − (dxz + dyz)/2 − dz² is +0.03, with z along the axis of Vzz. These counts move charge from anions to cations, so they compare only between sites with like neighbours, and to about 0.03 electron. A positive imbalance makes Vzz more positive, but uneven p orbitals, which aren't counted, often outweigh it.", "The gradient at Ir is less sure than the known error says.", "At Hf and Fe, a coarser mesh of k-points may change the gradient by up to a quarter, or by 0.04 × 10²¹ V/m² where it is small.", "The remaining notes are on the crystal's structure and ground state.", "Another structure of this formula, one from the Materials Project in space group Fm-3m, lies 38 meV per atom below the crystal."]}, "run_times": {"this_property": ["r²SCAN single point with electric field gradients (4 atoms, 15,000 k-points, spin-polarised): 3.1 min on 16 vCPUs (Intel Xeon).", "r²SCAN single point with electric field gradients on a coarser k-mesh as a check (4 atoms, 5,832 k-points, spin-polarised): 5.8 min on 4 vCPUs (Intel Xeon).", "r²SCAN single point (4 atoms, 3,600 k-points, spin-polarised): 67 s on 4 vCPUs (AMD EPYC).", "Together these used 77 vCPU-minutes."]}}